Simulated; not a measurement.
{"series": "The ions of As(NH2)X2, in the gas", "what_changes": "the ligand X", "about": "These values are gathered from the members' own records, and the series may have further members that aren't given here. A pair of members is compared in the methods that have both. The methods disagree on it if two put it in opposite orders, each by more than any stated margin, and it's otherwise too close to tell if one is within that margin. Signs are counted likewise. A percentage is null where the mean size is within the margin. Agreement between methods doesn't show that they're right.", "quantities": [{"quantity": "the vertical ionisation energy, in eV", "methods_and_checks": ["Single points in PySCF, in a triple-zeta basis with diffuse functions (quadruple zeta for CCSD(T)), on ωB97X-D3(BJ) structures, with a shared spin–orbit shift and, unless the value is vertical, zero-point energy. A member may never have been made. The check that follows covers only the members that are marked as within it. On 58 measured vertical ionisation energies of main-group molecules (all closed-shell, and mostly halides, hydrides and organics), ωB97M-V is off by a mean of 0.14 eV (1.3%), which passes the limit of 3% that was set beforehand, as do its trends."], "members": [{"member": "AsH2(NH2) (X = H)", "ωB97M-V": 9.9, "PBE0-D3(BJ)": 9.77, "r²SCAN-D4": 9.68, "B2GP-PLYP-D3(BJ)": 9.92, "CCSD(T)": 9.99}, {"member": "As(NH2)(NHtBu)2 (X = NHtBu, tert-butylamido)", "ωB97M-V": 7.63, "PBE0-D3(BJ)": 7.31, "r²SCAN-D4": 7.11, "B2GP-PLYP-D3(BJ)": 7.61}, {"member": "As(NH2)(OtBu)2 (X = OtBu, tert-butoxo)", "ωB97M-V": 8.77, "PBE0-D3(BJ)": 8.47, "r²SCAN-D4": 8.25, "B2GP-PLYP-D3(BJ)": 8.69}], "agreement": {"margin": 0.05, "all methods": {"on_each_member's_sign": {"agree": 3, "disagree": 0}, "on_each_pair's_order": {"agree": 3, "disagree": 0}}, "PBE0-D3(BJ) against ωB97M-V": {"on_each_member's_sign": {"agree": 3, "disagree": 0}, "on_each_pair's_order": {"agree": 3, "disagree": 0}, "mean_difference": -0.25, "mean_absolute_difference_as_percent_of_the_mean_size": 2.9, "mean_absolute_difference_in_changes_between_members_as_percent_of_their_mean_size": 8.4}, "r²SCAN-D4 against ωB97M-V": {"on_each_member's_sign": {"agree": 3, "disagree": 0}, "on_each_pair's_order": {"agree": 3, "disagree": 0}, "mean_difference": -0.42, "mean_absolute_difference_as_percent_of_the_mean_size": 4.8, "mean_absolute_difference_in_changes_between_members_as_percent_of_their_mean_size": 13.2}, "B2GP-PLYP-D3(BJ) against ωB97M-V": {"on_each_member's_sign": {"agree": 3, "disagree": 0}, "on_each_pair's_order": {"agree": 3, "disagree": 0}, "mean_difference": -0.0267, "mean_absolute_difference_as_percent_of_the_mean_size": 0.5, "mean_absolute_difference_in_changes_between_members_as_percent_of_their_mean_size": 4.4}}}, {"quantity": "the adiabatic ionisation energy, in eV", "methods_and_checks": ["Single points in PySCF, in a triple-zeta basis with diffuse functions (quadruple zeta for CCSD(T)), on ωB97X-D3(BJ) structures, with a shared spin–orbit shift and, unless the value is vertical, zero-point energy. A member may never have been made. Each ion has the lowest form that any start reached. Other isomers weren't searched for, and may lie lower. The check that follows covers only the members that are marked as within it. On 34 measured adiabatic ionisation energies of main-group molecules (mostly small hydrides, halides and alkyls, and none of Ga, In, Sn or Zn), ωB97M-V is off by a mean of 0.16 eV (1.6%), which passes the limit of 3% that was set beforehand, as do its trends."], "members": [{"member": "AsH2(NH2) (X = H)", "ωB97M-V": 8.66, "PBE0-D3(BJ)": 8.55, "r²SCAN-D4": 8.51, "B2GP-PLYP-D3(BJ)": 8.61, "CCSD(T)": 8.72}, {"member": "As(NH2)(NHtBu)2 (X = NHtBu, tert-butylamido)", "ωB97M-V": 7.37, "PBE0-D3(BJ)": 7.1, "r²SCAN-D4": 6.98, "B2GP-PLYP-D3(BJ)": 7.24}, {"member": "As(NH2)(OtBu)2 (X = OtBu, tert-butoxo)", "ωB97M-V": 8.16, "PBE0-D3(BJ)": 7.94, "r²SCAN-D4": 7.82, "B2GP-PLYP-D3(BJ)": 8.05}], "agreement": {"margin": 0.05, "all methods": {"on_each_member's_sign": {"agree": 3, "disagree": 0}, "on_each_pair's_order": {"agree": 3, "disagree": 0}}, "PBE0-D3(BJ) against ωB97M-V": {"on_each_member's_sign": {"agree": 3, "disagree": 0}, "on_each_pair's_order": {"agree": 3, "disagree": 0}, "mean_difference": -0.2, "mean_absolute_difference_as_percent_of_the_mean_size": 2.5, "mean_absolute_difference_in_changes_between_members_as_percent_of_their_mean_size": 12.4}, "r²SCAN-D4 against ωB97M-V": {"on_each_member's_sign": {"agree": 3, "disagree": 0}, "on_each_pair's_order": {"agree": 3, "disagree": 0}, "mean_difference": -0.293, "mean_absolute_difference_as_percent_of_the_mean_size": 3.6, "mean_absolute_difference_in_changes_between_members_as_percent_of_their_mean_size": 18.6}, "B2GP-PLYP-D3(BJ) against ωB97M-V": {"on_each_member's_sign": {"agree": 3, "disagree": 0}, "on_each_pair's_order": {"agree": 3, "disagree": 0}, "mean_difference": -0.0967, "mean_absolute_difference_as_percent_of_the_mean_size": 1.2, "mean_absolute_difference_in_changes_between_members_as_percent_of_their_mean_size": 6.2}}}, {"quantity": "the peak of the total cross section for ionisation by electrons, in Å²", "methods_and_checks": ["The binary-encounter-Bethe (BEB) model, on PySCF's Hartree–Fock orbitals with its threshold moved to DFT's ionisation energy, or on G₀W₀'s levels from ωB97X-D3(BJ). Both have core potentials beyond Ne. On 13 measured peak cross sections of main-group molecules (etchants, CO2 and halides of Si, Ga, Ge and Sn), BEB on Hartree–Fock's levels is off by a mean of 1.54 Å² (20.6%), and it misses the limits that were set beforehand (20% in values, 50% in their differences, and 85% of those with the right sign). On those 13, BEB on G₀W₀'s levels is off by 22.7%, and misses the limits too. On 7 more (alcohols, oxides of nitrogen and C2H2), which are too few to judge, the two are off by 12.5% and 20.6%, or 16.1% and 19.5% with a rough value for SiMe4."], "members": [{"member": "AsH2(NH2) (X = H)", "BEB on Hartree–Fock's levels": 7.42, "BEB on G₀W₀'s levels": 7.76}, {"member": "As(NH2)(NHtBu)2 (X = NHtBu, tert-butylamido)", "BEB on Hartree–Fock's levels": 31.4, "BEB on G₀W₀'s levels": 35.9}, {"member": "As(NH2)(OtBu)2 (X = OtBu, tert-butoxo)", "BEB on Hartree–Fock's levels": 29.2, "BEB on G₀W₀'s levels": 33.6}], "agreement": {"BEB on G₀W₀'s levels against BEB on Hartree–Fock's levels": {"on_each_member's_sign": {"agree": 3, "disagree": 0}, "on_each_pair's_order": {"agree": 3, "disagree": 0}, "mean_difference": 3.08, "mean_absolute_difference_as_percent_of_the_mean_size": 13.6, "mean_absolute_difference_in_changes_between_members_as_percent_of_their_mean_size": 17.3}}}, {"quantity": "the mean static electronic polarisability, in Å³", "methods_and_checks": ["ωB97M-V without its VV10 term, in PySCF, with all electrons in x2c-TZVPPall and diffuse functions. The polarisability is the electronic part alone, from the dipole in small static fields. The check that follows covers only the members that are marked as within it. On 16 measured polarisabilities (of hydrides, halides, three metallocenes and OsO4), ωB97M-V is off by a mean of 0.31 Å³ (3.6%), which passes the limit of 6% that was set beforehand, as do its trends."], "members": [{"member": "AsH2(NH2) (X = H)", "ωB97M-V": 6.47}, {"member": "As(NH2)(NHtBu)2 (X = NHtBu, tert-butylamido)", "ωB97M-V": 23.7}, {"member": "As(NH2)(OtBu)2 (X = OtBu, tert-butoxo)", "ωB97M-V": 22.0}]}]}